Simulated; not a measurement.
{"formula": "ScZrGe", "space_group": "P-62m", "property": "magnetic ordering temperature, exchange couplings and magnons", "method": {"name": "r²SCAN linear response, with a classical Monte Carlo", "program": "The DFT code and UppASD 6.0.2"}, "notes": ["The spins are turned slightly, with all the electrons free to relax, and the energy is mapped on E = −Σ J e·e over pairs of unit vectors, so a positive J favours parallel spins.", "The response is on a k-mesh of 300 points, with 192 empty bands and a smearing of 0.1 eV.", "The model leaves out anisotropy, which can hold a collinear order against a small gain.", "The Curie–Weiss temperature is much rougher than an ordering temperature, and can have the wrong sign where couplings compete.", "A coupling's neighbours are the number of such pairs that an atom of its first site has, on average.", "The remaining notes are on the crystal's structure and ground state.", "r²SCAN can give a metal moments that are too large, or that the real one lacks, and can choose the wrong order."], "caution": "Some of these results are doubtful; see the notes after them.", "values": {"neel_temperature_K": null, "mean_field_temperature_K": null, "curie_weiss_temperature_K": 232, "model_keeps_the_order": false, "magnon_bandwidth_meV": null, "mean_spins_with_what_they_induce_μB": {"Zr": 1.4}, "chief_couplings": [{"pair": "Zr–Zr", "distance_Å": 3.83, "neighbours": 2, "spins": "opposed", "J_meV": -6.57}, {"pair": "Zr–Zr", "distance_Å": 3.89, "neighbours": 1.33, "spins": "parallel", "J_meV": 4.06}, {"pair": "Zr–Zr", "distance_Å": 3.89, "neighbours": 1.33, "spins": "opposed", "J_meV": 2.23}, {"pair": "Zr–Zr", "distance_Å": 3.89, "neighbours": 1.33, "spins": "opposed", "J_meV": 0.55}, {"pair": "Zr–Zr", "distance_Å": 5.46, "neighbours": 8, "spins": "33% opposed", "J_meV": 3.91}, {"pair": "Zr–Zr", "distance_Å": 6.45, "neighbours": 2.67, "spins": "parallel", "J_meV": 2.38}, {"pair": "Zr–Zr", "distance_Å": 6.45, "neighbours": 1.33, "spins": "opposed", "J_meV": 1.44}, {"pair": "Zr–Zr", "distance_Å": 7.4, "neighbours": 4, "spins": "parallel", "J_meV": 1.89}, {"pair": "Zr–Zr", "distance_Å": 7.4, "neighbours": 0.667, "spins": "parallel", "J_meV": -1.07}, {"pair": "Zr–Zr", "distance_Å": 7.4, "neighbours": 1.33, "spins": "parallel", "J_meV": -0.1}, {"pair": "Zr–Zr", "distance_Å": 7.66, "neighbours": 2, "spins": "parallel", "J_meV": 4.28}]}, "structure": {"cell": {"a": 7.398, "c": 3.829}, "sites": [["Sc", "3f", 0.2591, 0, 0], ["Zr", "3g", 0.5945, 0, 0.5], ["Ge", "1b", 0, 0, 0.5], ["Ge", "2c", "1/3", "2/3", 0]], "relaxed_in": "r²SCAN", "starting_structure": "a calculated one from the Alexandria database"}, "ground_state": {"method": "r²SCAN", "program": "dft", "energy_above_hull_meV_per_atom": 51, "magnetic_order": "antiferromagnetic"}, "notes_on_the_results": {"notes": ["With all its spins parallel, the crystal lies 23 meV per spin above this order in r²SCAN, which is far more than in the model. So its spins don't follow the model, and none of these values can be relied on.", "In this calculation it is a metal.", "All of one atom's couplings add up to: Zr +39.8 meV. In such a sum each counts as positive where it favours this order. The model fades them out between 7 and 14 Å, and each sum is of the faded ones, though the chief couplings are given whole. Pairs that the crystal's symmetry relates have different couplings in this order, which no Heisenberg model on a rigid lattice would give. The couplings are therefore averaged, and then add up to: Zr +31.0 meV. In the model, parallel spins lie 14 meV per spin below this order, with the structure held.", "Cooled in UppASD, the model ends in another collinear order, 14 meV per spin below this order. That gain is 48.2% of the cooled state's energy. In that state the Zr–Zr pairs at 3.83 Å that are opposed in this order have a mean cosine of +1.00, and the Zr–Zr pairs at 5.46 Å that are opposed in this order have a mean cosine of +1.00. That is for the averaged couplings. With those that were calculated, a small turn lowers this order's energy markedly, so a canted state or another order may lie lower.", "In a classical Monte Carlo (UppASD) the cooled state orders at 199 K, against 232 K in mean field. Since that state isn't the collinear order that was calculated, neither of its temperatures is given as a value. Couplings from small turns may not hold so far from the calculated order, so they suggest only that turning some spins would lower it."]}, "run_times": {"this_property": ["r²SCAN single point (18 atoms, 48 k-points, spin-polarised, light settings): 46 s on 4 vCPUs (Intel Xeon).", "r²SCAN single point with exchange couplings (18 atoms, 300 k-points, spin-polarised): 2.6 h on 16 vCPUs (Intel Xeon).", "UppASD, classical Heisenberg Monte Carlo temperature scan with the model's ground state (6 spins and 582 couplings per cell, supercells of some thousands of spins): 2.7 min on 16 vCPUs (Intel Xeon).", "Together these used 42 vCPU-hours."]}}